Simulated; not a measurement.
{"material": "amorphous SiO₂/largely crystalline HfO₂ with an oxide layer of 50% Ga and 50% Sn", "family": "dipole layers between amorphous silica and largely crystalline hafnia", "design": {"dopant": "Sn", "codopant": "Ga", "share": 50}, "added_cations_1e14_per_cm2": {"Ga": 3.63, "Sn": 3.63}, "method": "Learned potentials made this structure. NEP89 quenched the two films, and PET-MAD relaxed them, and then, with every mass set to 25 u, melted the middle of the stack at 5000 K, held it at 3200 K for 4.5 ps, cooled it to 1400 K in 9 ps and then to 100 K, and relaxed it. r²SCAN at 500 eV (PAW, Γ point, dipole correction) then relaxed it for up to 12 steps, towards 0.12 eV/Å. Atoms tagged 0 stayed where the potentials put them, and those tagged 2 moved as one body. The undoped stacks' and crystalline oxides' values were calculated beforehand in the DFT code, with the same PAW files. A threshold shift is the vacuum step of a blank, which is the same stack with a layer of HfO₂, less this stack's.", "check_against_measurements": "This method missed its check: for six elements, differences between mean shifts were 0.32 V off, where 0.25 was allowed and predicting no change gives 0.44. That supports a large change's direction, and not its size. The other quantities are unchecked. No measured shift was compared for Ga. No measured shift was compared for Sn.", "limits": "There is no silicon channel, gate metal or fixed charge, and the layer was put at the interface by hand. The potentials have no explicit long-range electrostatics. PET-MAD's energies favour large dipoles more than r²SCAN's do, so it probably exaggerates differences between layers. The slab's free faces can set its gap. The melt's height is fixed by an assumed volume for each oxide, which the added thickness mostly repeats.", "note": "This is one small glass. Its step scatters from glass to glass by 0.6 to 1.2 V, depending on the layer, so only the mean of many is a prediction. A state's shares are as the DFT code divides it among the atoms, and another division would give other shares.", "zero_of_the_shifts": "The blank only adds HfO₂ to HfO₂, which should shift nothing, yet its vacuum step lies 0.26 ± 0.05 V from that of the stack with no layer, for an unknown cause. So the zero of these shifts is unsure by about that much, and those from the blank were mostly more negative than the measured ones.", "threshold_shift_of_all_cells_V": {"mean": 0.035, "standard_error": 0.071, "cells": 122, "mean_from_the_stack_with_no_layer": 0.296}, "r2SCAN": {"vacuum_step_hafnia_less_silica_eV": -1.132, "slab_gap_eV": 2.761, "highest_filled_state_shares": {"O": 0.93, "Si": 0.01, "Hf": 0.05, "Ga": 0.0, "Sn": 0.0}, "lowest_empty_state_shares": {"O": 0.58, "Si": 0.05, "Hf": 0.01, "Ga": 0.04, "Sn": 0.32}, "threshold_shift_V": -0.33, "largest_force_left_eV_per_angstrom": 0.112, "dopants": {"Ga": {"effective_coordination_number": 3.95, "oxygen_bond_angstrom": 1.871, "share_of_its_oxygens_on_Si": 0.38, "share_of_its_oxygens_on_Hf": 0.5}, "Sn": {"effective_coordination_number": 4.24, "oxygen_bond_angstrom": 1.979, "share_of_its_oxygens_on_Si": 0.69, "share_of_its_oxygens_on_Hf": 0.12}}, "Si_O_Si_bridges": 39, "oxygens_on_one_Si": 18, "O_O_bonds": 0}, "structure_from_the_learned_potentials": {"cell_angstrom": [10.5, 10.5, 29.0], "elements": "O Si O O O O O O O O O O O Si Si Si O O Si Si O O O O Si Si O Si Si O Si O Si O O O O Si O Si Si O O O Si O O O O O Si O O O O O O O Si O Si O Si O O Si Si Si Si O O O Hf O O Hf Hf O O O O O O O O O O O O Hf O O O Hf O Hf O O O O O O Hf O Hf O O Hf Hf Hf O O Hf O O O Hf Hf O O O O Hf O Hf Hf O Hf O Hf O Hf O O Hf Hf O O O Hf O O O Hf Ga Sn Ga O O O O Ga O Sn O O Sn O Sn O O O O O Ga O", "tags": "0110011100010000110011011111000110010011100000101001011000011110001100111112112222211121222111121121222111221121222211221121212211222112221112121111111111111111111111", "positions_angstrom": [[9.02, 7.674, 6.178], [9.714, 7.532, 11.284], [4.284, 6.5, 13.375], [6.569, 7.898, 8.787], [5.704, 0.952, 7.829], [2.953, 6.915, 11.073], [8.512, 8.284, 10.522], [2.556, 1.956, 9.488], [7.184, 9.766, 6.24], [5.627, 4.313, 5.612], [6.888, 3.154, 7.496], [3.725, 3.446, 11.316], [9.786, 10.264, 6.137], [10.114, 6.482, 6.516], [3.222, 9.884, 6.458], [6.782, 3.162, 5.868], [10.241, 8.726, 12.267], [3.456, 8.9, 12.825], [4.653, 4.762, 6.877], [9.652, 3.538, 6.152], [6.182, 6.361, 10.725], [0.425, 6.832, 10.469], [3.261, 10.345, 8.01], [5.808, 2.281, 9.892], [7.125, 6.201, 12.067], [1.921, 6.379, 9.938], [1.775, 10.073, 10.416], [0.78, 6.106, 14.448], [9.175, 4.836, 8.774], [6.327, 1.685, 5.377], [5.993, 0.391, 6.305], [6.932, 10.295, 9.927], [4.323, 10.279, 12.974], [0.166, 2.249, 6.011], [3.303, 5.57, 6.453], [1.645, 6.916, 13.331], [5.41, 5.811, 7.843], [2.508, 6.942, 6.87], [4.884, 0.215, 11.472], [4.622, 3.684, 15.056], [7.627, 8.965, 9.39], [2.224, 7.022, 8.462], [3.272, 8.268, 6.377], [9.987, 6.098, 8.108], [8.67, 9.215, 6.668], [1.891, 0.118, 5.836], [9.844, 1.396, 10.742], [4.352, 3.371, 7.714], [5.391, 2.71, 13.96], [10.084, 5.055, 5.705], [0.534, 0.724, 6.54], [9.601, 4.117, 10.182], [1.067, 7.062, 6.158], [9.316, 3.133, 12.677], [6.778, 4.756, 12.648], [8.748, 9.251, 8.29], [8.274, 3.358, 5.296], [9.363, 3.619, 7.735], [5.638, 2.512, 8.302], [5.528, 10.197, 14.066], [6.166, 0.924, 10.781], [6.847, 7.266, 13.358], [2.409, 3.304, 10.4], [4.597, 10.316, 5.737], [0.81, 0.624, 8.169], [6.348, 6.304, 9.043], [10.059, 2.942, 11.216], [3.088, 7.313, 12.664], [2.168, 0.381, 9.059], [7.698, 5.417, 9.038], [3.77, 2.988, 16.266], [2.092, 4.756, 9.694], [1.769, 3.918, 15.712], [0.223, 0.808, 19.754], [7.285, 8.772, 19.994], [2.005, 0.721, 23.271], [2.048, 10.295, 19.518], [0.395, 0.837, 13.558], [3.754, 7.119, 23.703], [3.754, 9.926, 23.644], [7.252, 9.928, 23.651], [7.256, 1.87, 23.702], [3.754, 4.677, 23.649], [1.919, 6.599, 18.222], [3.226, 0.945, 13.293], [10.49, 6.082, 19.538], [8.994, 4.724, 21.695], [3.963, 7.647, 16.197], [9.003, 7.445, 21.888], [9.003, 0.723, 23.274], [5.503, 9.972, 21.69], [1.978, 1.301, 18.052], [7.473, 6.044, 19.374], [5.539, 10.087, 19.634], [0.522, 4.516, 14.166], [2.004, 5.971, 23.276], [8.78, 6.371, 11.99], [9.062, 0.968, 17.929], [8.993, 9.972, 21.689], [7.273, 3.552, 20.075], [7.252, 4.679, 23.657], [5.503, 4.723, 21.694], [5.505, 0.722, 23.275], [7.175, 0.804, 19.592], [5.548, 4.964, 19.512], [3.769, 8.853, 20.012], [3.754, 1.867, 23.701], [0.255, 3.308, 22.176], [0.16, 2.226, 18.225], [1.924, 5.087, 19.554], [2.002, 4.719, 21.693], [8.325, 9.886, 14.894], [3.756, 8.557, 22.172], [2.005, 2.193, 21.884], [5.504, 7.444, 21.89], [2.002, 9.968, 21.688], [3.697, 7.595, 18.185], [8.996, 4.749, 19.631], [0.252, 9.927, 23.641], [0.255, 7.119, 23.701], [0.283, 8.854, 20.084], [1.877, 3.837, 17.88], [0.255, 8.556, 22.171], [9.149, 8.41, 18.111], [7.254, 3.313, 22.178], [9.064, 10.073, 19.487], [7.256, 7.121, 23.704], [3.755, 3.308, 22.175], [0.269, 3.514, 19.973], [7.329, 2.212, 18.168], [0.256, 1.868, 23.7], [9.003, 5.974, 23.279], [5.506, 2.195, 21.889], [5.478, 6.384, 18.038], [7.126, 7.637, 18.148], [5.505, 5.972, 23.279], [9.004, 2.196, 21.887], [0.253, 4.678, 23.646], [5.575, 8.943, 18.034], [3.619, 2.524, 18.278], [3.595, 3.576, 19.985], [2.004, 7.442, 21.886], [0.299, 2.525, 15.989], [7.254, 8.562, 22.175], [9.919, 2.11, 14.378], [8.341, 8.01, 14.56], [6.856, 0.479, 15.131], [1.935, 9.004, 18.074], [1.168, 3.074, 11.452], [9.911, 6.926, 14.795], [1.655, 5.877, 15.809], [0.437, 7.718, 18.582], [7.07, 7.398, 16.015], [0.4, 0.06, 11.791], [5.526, 4.918, 15.462], [3.226, 3.921, 14.157], [7.303, 2.979, 13.105], [7.131, 1.448, 11.946], [5.287, 6.852, 15.046], [4.025, 0.868, 19.372], [3.765, 6.038, 19.728], [8.943, 3.555, 17.997], [5.544, 3.39, 18.225], [6.407, 1.203, 16.742], [3.67, 2.618, 12.876], [8.046, 2.054, 14.694]]}, "structure_after_r2SCAN": {"cell_angstrom": [10.5, 10.5, 29.0], "elements": "O Si O O O O O O O O O O O Si Si Si O O Si Si O O O O Si Si O Si Si O Si O Si O O O O Si O Si Si O O O Si O O O O O Si O O O O O O O Si O Si O Si O O Si Si Si Si O O O Hf O O Hf Hf O O O O O O O O O O O O Hf O O O Hf O Hf O O O O O O Hf O Hf O O Hf Hf Hf O O Hf O O O Hf Hf O O O O Hf O Hf Hf O Hf O Hf O Hf O O Hf Hf O O O Hf O O O Hf Ga Sn Ga O O O O Ga O Sn O O Sn O Sn O O O O O Ga O", "tags": "0110011100010000110011011111000110010011100000101001011000011110001100111112112222211121222111121121222111221121222211221121212211222112221112121111111111111111111111", "positions_angstrom": [[9.02, 7.674, 6.178], [9.708, 7.481, 11.248], [4.368, 6.544, 13.217], [6.569, 7.898, 8.787], [5.704, 0.952, 7.829], [2.994, 6.862, 10.986], [8.503, 8.229, 10.495], [2.552, 1.946, 9.462], [7.184, 9.766, 6.24], [5.627, 4.313, 5.612], [6.888, 3.154, 7.496], [3.756, 3.497, 11.166], [9.786, 10.264, 6.137], [10.114, 6.482, 6.516], [3.222, 9.884, 6.458], [6.782, 3.162, 5.868], [10.177, 8.678, 12.26], [3.438, 8.927, 12.649], [4.653, 4.762, 6.877], [9.652, 3.538, 6.152], [6.163, 6.339, 10.702], [0.438, 6.824, 10.447], [3.261, 10.345, 8.01], [5.863, 2.302, 9.881], [7.146, 6.178, 12.009], [1.914, 6.35, 9.903], [1.786, 10.042, 10.398], [0.86, 6.193, 14.353], [9.175, 4.836, 8.774], [6.327, 1.685, 5.377], [5.993, 0.391, 6.305], [6.949, 10.284, 9.917], [4.27, 10.302, 12.866], [0.166, 2.249, 6.011], [3.303, 5.57, 6.453], [1.702, 6.999, 13.229], [5.41, 5.811, 7.843], [2.508, 6.942, 6.87], [4.877, 0.288, 11.4], [4.612, 3.708, 14.838], [7.63, 8.953, 9.384], [2.224, 7.022, 8.462], [3.272, 8.268, 6.377], [9.987, 6.098, 8.108], [8.67, 9.215, 6.668], [1.891, 0.118, 5.836], [9.908, 1.364, 10.724], [4.352, 3.371, 7.714], [5.378, 2.691, 13.783], [10.084, 5.055, 5.705], [0.534, 0.724, 6.54], [9.595, 4.086, 10.179], [1.067, 7.062, 6.158], [9.345, 3.046, 12.673], [6.814, 4.733, 12.593], [8.748, 9.251, 8.29], [8.274, 3.358, 5.296], [9.363, 3.619, 7.735], [5.638, 2.512, 8.302], [5.439, 10.178, 13.98], [6.204, 0.935, 10.75], [6.912, 7.297, 13.24], [2.398, 3.315, 10.331], [4.597, 10.316, 5.737], [0.81, 0.624, 8.169], [6.348, 6.304, 9.043], [10.093, 2.914, 11.204], [3.143, 7.329, 12.549], [2.168, 0.381, 9.059], [7.698, 5.417, 9.038], [3.761, 2.977, 16.012], [2.025, 4.735, 9.607], [1.766, 3.919, 15.475], [0.257, 0.736, 19.483], [7.329, 8.705, 19.731], [2.045, 0.642, 22.989], [2.095, 10.235, 19.237], [0.351, 0.669, 13.555], [3.794, 7.04, 23.42], [3.794, 9.847, 23.361], [7.293, 9.849, 23.369], [7.296, 1.791, 23.419], [3.795, 4.598, 23.366], [1.972, 6.574, 18.022], [3.157, 0.966, 13.142], [10.502, 6.016, 19.21], [9.035, 4.644, 21.413], [4.015, 7.682, 15.962], [9.043, 7.366, 21.605], [9.044, 0.644, 22.991], [5.543, 9.892, 21.407], [2.015, 1.252, 17.797], [7.497, 5.964, 19.142], [5.593, 10.049, 19.354], [0.51, 4.643, 14.016], [2.045, 5.892, 22.993], [8.806, 6.295, 11.927], [9.084, 0.917, 17.659], [9.034, 9.893, 21.407], [7.313, 3.456, 19.787], [7.292, 4.6, 23.374], [5.544, 4.644, 21.412], [5.546, 0.643, 22.993], [7.243, 0.739, 19.371], [5.586, 4.903, 19.24], [3.816, 8.794, 19.724], [3.794, 1.788, 23.419], [0.295, 3.229, 21.893], [0.198, 2.168, 17.978], [1.96, 5.02, 19.293], [2.042, 4.64, 21.411], [8.258, 9.91, 14.722], [3.796, 8.478, 21.89], [2.045, 2.114, 21.601], [5.545, 7.365, 21.608], [2.042, 9.889, 21.406], [3.758, 7.545, 17.952], [9.037, 4.687, 19.358], [0.292, 9.848, 23.359], [0.295, 7.04, 23.419], [0.326, 8.782, 19.803], [1.902, 3.792, 17.622], [0.295, 8.477, 21.889], [9.187, 8.36, 17.837], [7.295, 3.234, 21.896], [9.104, 10.015, 19.216], [7.296, 7.042, 23.421], [3.795, 3.229, 21.893], [0.302, 3.454, 19.708], [7.369, 2.17, 17.96], [0.296, 1.789, 23.418], [9.043, 5.894, 22.996], [5.547, 2.116, 21.607], [5.521, 6.329, 17.768], [7.178, 7.571, 17.936], [5.546, 5.893, 22.997], [9.045, 2.117, 21.605], [0.293, 4.598, 23.364], [5.642, 8.88, 17.78], [3.667, 2.456, 18.006], [3.624, 3.5, 19.706], [2.045, 7.363, 21.603], [0.316, 2.492, 15.787], [7.294, 8.483, 21.893], [9.83, 1.913, 14.338], [8.442, 8.043, 14.413], [6.753, 0.421, 15.051], [1.965, 8.968, 17.786], [1.201, 3.08, 11.434], [10.041, 7.056, 14.79], [1.788, 5.876, 15.654], [0.474, 7.671, 18.29], [7.173, 7.348, 15.827], [0.414, -0.013, 11.764], [5.548, 4.91, 15.256], [3.232, 3.963, 13.927], [7.324, 2.961, 13.063], [7.188, 1.422, 11.911], [5.374, 6.859, 14.887], [4.068, 0.806, 19.101], [3.816, 5.962, 19.46], [8.974, 3.5, 17.728], [5.58, 3.354, 17.949], [6.286, 1.09, 16.664], [3.684, 2.609, 12.693], [7.977, 2.026, 14.69]]}, "run_times": ["melt and quench of 2 cells with the learned potential PET-MAD, 64 runs (166 atoms): 2,485 to 5,979 s each on 4 vCPUs (AMD EPYC, Intel Xeon).", "r²SCAN relaxation, 128 runs (166 atoms): 150 to 1,558 s each on 16 vCPUs (AMD EPYC, Intel Xeon).", "HSE06 single point, 4 runs (166 atoms): 434 to 637 s each on 16 vCPUs (AMD EPYC)."]}